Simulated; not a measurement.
{"formula": "Na2ScInS4", "space_group": "P2/m", "property": "relaxed structure and formation energy", "method": {"name": "r²SCAN", "program": "dft", "known_error": "On compounds other than oxides and halides in our tests, it missed measured formation enthalpies by 0.06 eV per atom and volumes by 1.6% on average. Its competing phases and elements may have used any of our builds. Put on one zero, their energies agreed within 0.13 meV per atom in nine of ten, but about one magnetic run in fifty ended in another state."}, "notes": ["A learned potential took the relaxation's first steps, and DFT finished it. No distortion of lower symmetry was looked for, except any that an order of spins or orbitals brings, so the crystal may be unstable against one.", "The hull is built from a list of measured and predicted phases of these elements, in the same method. Most of those were relaxed by a learned potential and then loosely by DFT, which in a few left the potential's cell as it was.", "In our tests the cohesive energies of 22 transition metals missed by 0.4 eV per atom on average, and a compound carries its elements' errors in proportion.", "A label such as Na1 counts that element's sites, in the structure's order.", "The formation energy is relative to bcc Na, hcp Sc (ferromagnetic in r²SCAN, unlike the real metal; the moments lower that metal by about 40 meV per Sc atom), tetragonal In and orthorhombic S₈.", "Our list of phases has no other structure of this formula, so none was compared.", "The gap in r²SCAN is typically 20 to 30% too narrow, by our tests."], "values": {"formation_energy_eV_per_atom": -1.545, "energy_above_hull_meV_per_atom": 18, "cohesive_energy_eV_per_atom": 4.09, "band_gap_eV": 1.79, "gap_is_direct": false, "least_direct_gap_eV": 2.13, "density_g_per_cm3": 3.36, "volume_Å3_per_atom": 20.6, "magnetic_order": "none", "dimensions_of_bonding": 3, "is_polar": false, "nearest_neighbours_Å": {"Sc–S": 2.61, "In–S": 2.63, "Na–S": 2.85}, "neighbours": {"Na1": "6 S (2 at 2.85 and 4 at 2.86 Å) [NaS₆ octahedron, angles 82 to 98°]", "Na2": "6 S (4 at 2.88 and 2 at 2.89 Å) [NaS₆ octahedron, angles 82 to 98°]", "Sc": "6 S (4 at 2.61 and 2 at 2.63 Å) [ScS₆ octahedron, angles 87 to 93°]", "In": "6 S (4 at 2.63 and 2 at 2.67 Å) [InS₆ octahedron, angles 87 to 93°]", "S1": "2 Sc at 2.61 Å, 1 In at 2.67 Å and 3 Na (1 at 2.85 and 2 at 2.88 Å)", "S2": "2 In at 2.63 Å, 1 Sc at 2.63 Å and 3 Na (2 at 2.86 and 1 at 2.89 Å)"}, "shortest_distances_of_other_pairs_Å": {"Na–Na": 3.79, "Sc–Sc": 3.79, "In–In": 3.79, "Sc–In": 3.8, "Na–Sc": 3.96, "Na–In": 3.96}, "lowest_mixture_of_other_formulas": [{"formula": "NaInS2", "space_group": "R-3m", "share_of_atoms": 0.5, "formation_energy_eV_per_atom": -1.107, "structure_is_from": "the Materials Project"}, {"formula": "NaScS2", "space_group": "R-3m", "share_of_atoms": 0.5, "formation_energy_eV_per_atom": -2.018, "structure_is_from": "the Materials Project"}], "energy_above_that_mixture_meV_per_atom": 18}, "structure": {"cell": {"a": 6.59, "b": 3.785, "c": 6.973, "beta": 108.65}, "sites": [["Na", "1a", 0, 0, 0], ["Na", "1e", 0.5, 0.5, 0], ["Sc", "1f", 0, 0.5, 0.5], ["In", "1g", 0.5, 0, 0.5], ["S", "2m", 0.2337, 0, 0.7195], ["S", "2n", 0.2586, 0.5, 0.2809]], "relaxed_in": "r²SCAN", "before_relaxation": {"source": "a calculated one from the Alexandria database", "space_group": "P2/m", "cell": {"a": 6.633, "b": 3.799, "c": 7.041, "beta": 108.55}, "sites": [["Na", "1a", 0, 0, 0], ["Na", "1e", 0.5, 0.5, 0], ["Sc", "1f", 0, 0.5, 0.5], ["In", "1g", 0.5, 0, 0.5], ["S", "2m", 0.2318, 0, 0.7188], ["S", "2n", 0.2582, 0.5, 0.2819]]}}, "notes_on_the_results": {"notes": ["Through its 6 S, Na1 shares edges with 6 Na, 4 Sc and 2 In, and corners with 6 In. Through its 6 S, Na2 shares edges with 6 Na, 2 Sc and 4 In, and corners with 6 Sc. Through its 6 S, Sc shares edges with 6 Na, 2 Sc and 4 In, and corners with 6 Na. Through its 6 S, In shares edges with 6 Na, 4 Sc and 2 In, and corners with 6 Na.", "No moments survive from a start with parallel spins.", "The band gap is indirect, from the zone-boundary point k = (0.5, 0, 0) to the zone-boundary point k = (0.5, 0.5, −0.5). The least direct gap lies at the zone-boundary point k = (0.5, 0.5, −0.5). Here k is in the reciprocal axes of the conventional cell."]}, "run_times": {"relaxation_and_ground_state": ["The learned potential PET-MAD, first guess at the structure, which DFT may not use (8 atoms): 14 s on 4 vCPUs (AMD EPYC).", "r²SCAN single point, 2 runs (8 atoms): 10 s (54 k-points, spin-polarised) and 13 s (240 k-points) on 4 vCPUs (Intel Xeon).", "r²SCAN relaxation (8 atoms, 54 k-points, 5 steps): 12 s on 4 vCPUs (Intel Xeon).", "r²SCAN single point with band energies, 2 runs (8 atoms, 54 k-points): 13 s (bands at 136 k-points) and 14 s (bands at 45 k-points) on 4 vCPUs (Intel Xeon).", "Together these used 5.1 vCPU-minutes."]}}